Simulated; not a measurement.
{"formula": "ZnSe", "space_group": "R3m", "property": "Raman spectrum", "method": {"name": "harmonic modes at Γ, from force constants, Born charges and Raman tensors by perturbation theory in r²SCAN, with Placzek's formula for a powder's areas at 532 nm and 300 K, off resonance", "program": "The DFT code, with our own scripts for the modes, their symmetries and their areas", "known_error": "In our tests on 40 insulators, half of 110 measured Raman lines were met within 1.4%, and nine in ten within 7%; the line of largest area was the one that is measured strongest in 8 of 10 crystals (whose spectra we took from memory), and no efficiency was set against a measured one."}, "notes": ["Strongest means of largest area. Widths aren't calculated, and a narrow line may stand taller.", "Only a few kinds of bond are examined in naming a mode's motion, so it may also stretch others.", "Stability away from Γ wasn't calculated.", "The remaining notes are on the crystal's structure and ground state.", "The gap in r²SCAN is typically 20 to 30% too narrow, by our tests."], "caution": "Some of these results are doubtful; see the notes after them.", "structure": {"cell": {"a": 4.004, "c": 58.965}, "sites": [["Zn", "3a", 0, 0, 0], ["Zn", "3a", 0, 0, 0.1112], ["Zn", "3a", 0, 0, 0.2224], ["Zn", "3a", 0, 0, 0.3889], ["Zn", "3a", 0, 0, 0.6112], ["Zn", "3a", 0, 0, 0.8334], ["Se", "3a", 0, 0, 0.0416], ["Se", "3a", 0, 0, 0.1528], ["Se", "3a", 0, 0, 0.264], ["Se", "3a", 0, 0, 0.4306], ["Se", "3a", 0, 0, 0.6528], ["Se", "3a", 0, 0, 0.8751]], "relaxed_in": "r²SCAN", "starting_structure": "a calculated one from the Alexandria database"}, "values": {"lines_allowed_by_symmetry": 22, "strongest_line_cm-1": 202, "strongest_line_percent_of_area": 26, "strongest_line_efficiency_1e-9_per_cm_per_sr": 6.2, "total_efficiency_1e-9_per_cm_per_sr": 24, "lines": [{"frequency_cm-1": 33, "symmetry": "E", "area_percent_of_strongest": null, "kinetic_energy_and_motion": "Se 53%, Zn 47%"}, {"frequency_cm-1": 34, "symmetry": "E", "area_percent_of_strongest": null, "kinetic_energy_and_motion": "Se 53%, Zn 47%"}, {"frequency_cm-1": 51, "symmetry": "E", "area_percent_of_strongest": 2, "kinetic_energy_and_motion": "Zn 51%, Se 49%"}, {"frequency_cm-1": 51, "symmetry": "E", "area_percent_of_strongest": 7, "kinetic_energy_and_motion": "Zn 51%, Se 49%"}, {"frequency_cm-1": 55, "symmetry": "E", "area_percent_of_strongest": 7, "kinetic_energy_and_motion": "Zn 52%, Se 48%"}, {"frequency_cm-1": 79, "symmetry": "A1", "area_percent_of_strongest": 5, "kinetic_energy_and_motion": "Se 53%, Zn 47%"}, {"frequency_cm-1": 79, "symmetry": "A1", "area_percent_of_strongest": "<1", "kinetic_energy_and_motion": "Se 53%, Zn 47%"}, {"frequency_cm-1": 142, "symmetry": "A1", "area_percent_of_strongest": 9, "kinetic_energy_and_motion": "Zn 53%, Se 47%"}, {"frequency_cm-1": 143, "symmetry": "A1", "area_percent_of_strongest": "<1", "kinetic_energy_and_motion": "Zn 53%, Se 47%"}, {"frequency_cm-1": 173, "symmetry": "A1", "area_percent_of_strongest": 2, "kinetic_energy_and_motion": "Zn 64%, Se 36%"}, {"frequency_cm-1": 202, "symmetry": "E", "area_percent_of_strongest": 100, "kinetic_energy_and_motion": "Zn 51%, Se 49%; stretches Zn–Se"}, {"frequency_cm-1": 203, "symmetry": "E", "area_percent_of_strongest": 5, "kinetic_energy_and_motion": "Zn 50%, Se 50%; stretches Zn–Se"}, {"frequency_cm-1": 204, "symmetry": "A1", "area_percent_of_strongest": 63, "kinetic_energy_and_motion": "Zn 55%, Se 45%; stretches Zn–Se"}, {"frequency_cm-1": 205, "symmetry": "E", "area_percent_of_strongest": 64, "kinetic_energy_and_motion": "Zn 54%, Se 46%; stretches Zn–Se"}, {"frequency_cm-1": 205, "symmetry": "E", "area_percent_of_strongest": 8, "kinetic_energy_and_motion": "Zn 51%, Se 49%; stretches Zn–Se"}, {"frequency_cm-1": 205, "symmetry": "E", "area_percent_of_strongest": 21, "kinetic_energy_and_motion": "Zn 52%, Se 48%; stretches Zn–Se"}, {"frequency_cm-1": 206, "symmetry": "E", "area_percent_of_strongest": 1, "kinetic_energy_and_motion": "Se 51%, Zn 49%; stretches Zn–Se"}, {"frequency_cm-1": 213, "symmetry": "A1", "area_percent_of_strongest": 61, "kinetic_energy_and_motion": "Se 64%, Zn 36%; stretches Zn–Se"}, {"frequency_cm-1": 228, "symmetry": "A1", "area_percent_of_strongest": 2, "kinetic_energy_and_motion": "Se 53%, Zn 47%; stretches Zn–Se"}, {"frequency_cm-1": 228, "symmetry": "A1", "area_percent_of_strongest": 16, "kinetic_energy_and_motion": "Se 53%, Zn 47%; stretches Zn–Se"}, {"frequency_cm-1": 243, "symmetry": "A1", "area_percent_of_strongest": 1, "kinetic_energy_and_motion": "Zn 53%, Se 47%; stretches Zn–Se"}, {"frequency_cm-1": 243, "symmetry": "A1", "area_percent_of_strongest": 7, "kinetic_energy_and_motion": "Zn 53%, Se 47%; stretches Zn–Se"}], "optical_modes_by_where_symmetry_allows_them": {"Raman and infrared": "11A1 + 11E"}, "mean_electronic_permittivity": 6.37}, "measured": ["Measured on ZnSe (F-43m): electronic permittivity 5.9.", "Measured on ZnSe (F-43m): electronic permittivity 5.8."], "ground_state": {"method": "r²SCAN", "program": "dft", "energy_above_hull_meV_per_atom": 0, "magnetic_order": "none"}, "notes_on_the_results": {"notes": ["Its lines under 50 cm⁻¹ aren't counted among the strongest, in the shares or in the efficiencies. They lie close to the laser's own line, and their areas go nearly as the inverse square of an unsure frequency. As calculated, and in percent of the strongest line above 50 cm⁻¹, those areas are 8 at 33 and 89 at 34 cm⁻¹.", "A spectrum might not resolve the strongest and the lines at 203.0 and 203.7 cm⁻¹. As one line, they would have an efficiency of 10.5 × 10⁻⁹ per cm and steradian, but only vibrations that symmetry makes equal count as one line here.", "For the three strongest lines above 50 cm⁻¹, the sites with at least 15% of the kinetic energy are: Zn2 (18%) and Se4 (16%) in the E line at 202 cm⁻¹; Zn1 (20%) and Se5 (18%) in the E line at 205 cm⁻¹; none in the A1 line at 204 cm⁻¹. An element's sites are numbered in the structure's order.", "With a least direct gap of only 1.88 eV in r²SCAN, the Raman strengths are rough, and in our test a gap of 1.2 eV gave ZnO the wrong strongest line. They grow fast as a gap narrows, so any error in the gap shows in them, and a laser of 2.33 eV that is near the real gap, or above it, gives other strengths, by resonance.", "Polar modes are given at their transverse frequencies, with only the Raman area that is scattered within about 15 cm⁻¹ of those. Their longitudinal and oblique waves scatter at other frequencies, up to 249 cm⁻¹, and are left out of the lines, the total and the shares."]}, "run_times": {"this_property": ["r²SCAN DFPT Γ-point phonons, permittivity and Born charges with their ground state (12 atoms, 64 k-points, 432-point k-mesh for the density and further k-points of its own for the field's response): 1.7 min on 16 vCPUs (AMD EPYC).", "r²SCAN DFPT Raman tensors and χ⁽²⁾ with their ground state (12 atoms, 49 k-points, 392-point k-mesh for the density and further k-points of its own for the field's response): 26 min on 16 vCPUs (Intel Xeon).", "Together these used 7.3 vCPU-hours."]}}